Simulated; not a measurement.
{"formula": "Y2CoCrO6", "space_group": "P2_1/c", "property": "surface energy and band edges", "of": {"face": "(0 0 1)", "terminations": ["half a plane of O, with CoCr at 0.39 Å beneath it as cut", "half a plane of O, with Y2O2 at 1.48 Å beneath it as cut"]}, "method": {"name": "r²SCAN+U (U = 2.3 eV on Co and 1 eV on Cr) on a slab", "program": "dft"}, "notes": ["The cut leaves half of one plane on each side, and a face that ends in a whole plane can have very different values.", "The slab's two sides differ, so its energy and stress are their means, and any pair of numbers is in the order of the terminations.", "With a U, the d or f electrons at a face may have several states, and no other was sought.", "The slab is bare and stoichiometric. A learned potential (PET-OMat) chose its cut and starting positions, from which r²SCAN+U relaxed it, with its middle held.", "The remaining notes are on the crystal's structure and ground state.", "In our tests on oxides, the gap in r²SCAN with a U missed measured ones by 0.5 eV on average, and was about as often too wide as too narrow.", "r²SCAN+U can choose the wrong magnetic order, or give one to a crystal that really has none."], "caution": "Some of these results are doubtful; see the notes after them.", "values": {"mean_surface_energy_J_per_m2": null, "ionisation_energy_eV": null, "electron_affinity_eV": null}, "structure": {"cell": {"a": 5.2, "b": 5.484, "c": 9.079, "beta": 124.72}, "sites": [["Y", "4e", 0.2317, 0.0681, 0.7497], ["Co", "2a", 0, 0, 0], ["Cr", "2d", 0.5, 0, 0.5], ["O", "4e", 0.1398, 0.2013, 0.4478], ["O", "4e", 0.2509, 0.6965, 0.4485], ["O", "4e", 0.3482, 0.0315, 0.2466]], "relaxed_in": "r²SCAN+U (U = 2.3 eV on Co and 1 eV on Cr)", "starting_structure": "a guess, made by putting other elements into another crystal's structure, and relaxing or resizing it with learned potentials", "slab": {"atoms": 80, "thickness_A": 14.9, "surface_cell": {"a": 5.48, "b": 10.4, "gamma": 90.0}}}, "ground_state": {"method": "r²SCAN+U", "program": "dft", "energy_above_hull_meV_per_atom": 6, "magnetic_order": "ferromagnetic"}, "notes_on_the_results": {"notes": ["The slab, or the cell that it's set against, may not have kept the crystal's state of spins and orbitals, since the slab has under a quarter of that cell's gap. So its figures are unreliable, and none is given as a value.", "The cut breaks 17.5 Y–O (2.27 to 2.62 Å), 7.0 Co–O (1.92 to 1.96 Å) and 7.0 Cr–O (1.97 to 1.99 Å) bonds per nm², for the two new faces together."], "on_the_method": {"known_error": "None applies, since it gives no value."}}, "run_times": {"this_property": ["The learned potential PET-OMat, first guess at the structure, which DFT may not use (20 atoms): 11 s on 4 vCPUs (AMD EPYC).", "The learned potential PET-OMat, screening and relaxations of candidate slabs, 4 runs: from 70 s (at most 96 atoms, 1 face) to 5.6 min (at most 96 atoms, 14 faces) on 16 vCPUs (AMD EPYC), summing to 11 min.", "r²SCAN+U relaxation in a fixed cell, 6 runs (spin-polarised, cell with vacuum): from 84 s (40 atoms, 12 k-points, 6 steps) to 5.0 min (80 atoms, 6 k-points, 9 steps) on 16 vCPUs (AMD EPYC), summing to 17 min.", "r²SCAN+U single point, 15 runs (spin-polarised): from 16 s (20 atoms, 4×4×4 k-mesh) to 12 min (60 atoms, 110 k-points, cell with vacuum) on 16 vCPUs, summing to 41 min.", "r²SCAN+U single point, 2 runs (20 atoms, 60 k-points, spin-polarised): 36 to 45 s each on 4 vCPUs (AMD EPYC).", "r²SCAN+U single point with band energies, 2 runs (spin-polarised, cell with vacuum): 3.5 min (60 atoms, 12 k-points, bands at 29 k-points) and 5.0 min (120 atoms, 6 k-points, bands at 17 k-points) on 16 vCPUs (AMD EPYC).", "r²SCAN+U single point with band energies (20 atoms, 36 k-points, bands at 1 k-point, spin-polarised): 27 s on 4 vCPUs (AMD EPYC).", "HSE06 single point with band energies (20 atoms, 36 k-points, bands at 6 k-points, spin-polarised): 60 s on 16 vCPUs (AMD EPYC).", "HSE06 single point, 2 runs (spin-polarised, cell with vacuum): 4.3 min (40 atoms, 6 k-points) and 13 min (80 atoms, 4 k-points) on 16 vCPUs (Intel Xeon).", "Together these used 26 vCPU-hours.", "These runs were for 5 cuts of its faces together."]}}